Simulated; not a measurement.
{"material": "amorphous SiO₂/largely crystalline HfO₂ with an oxide layer of 50% Gd and 50% Ho", "family": "dipole layers between amorphous silica and largely crystalline hafnia", "design": {"dopant": "Ho", "codopant": "Gd", "share": 50}, "added_cations_1e14_per_cm2": {"Gd": 3.63, "Ho": 3.63}, "method": "Learned potentials made this structure. NEP89 quenched the two films, and PET-MAD relaxed them, and then, with every mass set to 25 u, melted the middle of the stack at 5000 K, held it at 3200 K for 4.5 ps, cooled it to 1400 K in 9 ps and then to 100 K, and relaxed it. r²SCAN in VASP at 420 eV (PAW, Γ point, dipole correction) then relaxed it for up to 12 steps, towards 0.12 eV/Å. Atoms tagged 0 stayed where the potentials put them, and those tagged 2 moved as one body. A threshold shift is the vacuum step of a blank, which is the same stack with a layer of HfO₂, less this stack's. The learned potential is poor for open 4f shells, so it melted Y in place of Gd, and only the DFT relaxation tells the two apart. There Gd is trivalent, with its 4f electrons held in the core, so their levels are left out of the gap. The learned potential is poor for open 4f shells, so it melted Y in place of Ho, and only the DFT relaxation tells the two apart. There Ho is trivalent, with its 4f electrons held in the core, so their levels are left out of the gap. Our DFT code has no PAW file of Eu, Gd or Yb with 4f in the core, so VASP calculated these cells. The undoped ones are our DFT code's.", "check_against_measurements": "This method missed its check: for six elements, differences between mean shifts were 0.32 V off, where 0.25 was allowed and predicting no change gives 0.44. That supports a large change's direction, and not its size. The other quantities are unchecked. Measured with Gd alone, in other stacks: about −0.35 V from a cap of unknown dose, though +0.11 V without the gate's silicon overlayer (Caraveo-Frescas et al., Applied Physics Letters, 2012). No measured shift was compared for Ho.", "limits": "There is no silicon channel, gate metal or fixed charge, and the layer was put at the interface by hand. The potentials have no explicit long-range electrostatics. PET-MAD's energies favour large dipoles more than r²SCAN's do, so it probably exaggerates differences between layers. The slab's free faces can set its gap. The melt's height is fixed by an assumed volume for each oxide, which the added thickness mostly repeats.", "note": "This is one small glass. Its step scatters from glass to glass by 0.6 to 1.2 V, depending on the layer, so only the mean of many is a prediction. A state's shares are of its weight inside VASP's PAW spheres, and another division would give other shares.", "caution": "Some of these results are doubtful; see the notes after them.", "zero_of_the_shifts": "The blank only adds HfO₂ to HfO₂, which should shift nothing, yet its vacuum step lies 0.26 ± 0.05 V from that of the stack with no layer, for an unknown cause. So the zero of these shifts is unsure by about that much, and those from the blank were mostly more negative than the measured ones.", "threshold_shift_of_all_cells_V": {"mean": -0.358, "standard_error": 0.07, "cells": 127, "mean_from_the_stack_with_no_layer": -0.099}, "r2SCAN": {"vacuum_step_hafnia_less_silica_eV": -1.76, "slab_gap_eV": 4.244, "highest_filled_state_shares": {"Si": 0.0, "O": 0.88, "Hf": 0.09, "Gd": 0.01, "Ho": 0.02}, "lowest_empty_state_shares": {"Si": 0.0, "O": 0.15, "Hf": 0.84, "Gd": 0.01, "Ho": 0.0}, "threshold_shift_V": -0.262, "largest_force_left_eV_per_angstrom": 0.273, "dopants": {"Gd": {"effective_coordination_number": 5.88, "oxygen_bond_angstrom": 2.321, "share_of_its_oxygens_on_Si": 0.35, "share_of_its_oxygens_on_Hf": 0.7}, "Ho": {"effective_coordination_number": 4.92, "oxygen_bond_angstrom": 2.257, "share_of_its_oxygens_on_Si": 0.8, "share_of_its_oxygens_on_Hf": 0.4}}, "Si_O_Si_bridges": 39, "oxygens_on_one_Si": 18, "O_O_bonds": 0}, "structure_from_the_learned_potentials": {"cell_angstrom": [10.5, 10.5, 29.0], "elements": "Si O Si O Si O Si Si O O O Si O Si O O O Si O O O O Si O Si O O O O Si O O O O O O Si Si Si Si Si O O O O O Si O O O O O O O O O Si O O O Si Si O O O Si O Si O O Si Si O O Hf Hf O O Hf O Hf O O O O Hf Hf O Hf O Hf O O Hf O O O O O Hf O Hf O O O O Hf O O O O Hf O O Hf O O Hf Hf O O Hf O Hf Hf O Hf O O O Hf O O O Hf O O O O O O Hf Hf O O O Gd Gd Gd Ho O O O O O O Gd O Ho Ho O O O Ho", "tags": "01010000111111011111110110011001001011101000011110000010000101001101001012122112212112211222111221112121111122121111221112221212122122122212122211111111111111111111", "positions_angstrom": [[3.743, 9.258, 7.227], [6.218, 0.411, 16.832], [0.996, 9.025, 6.386], [0.897, 2.356, 10.878], [5.669, 6.847, 7.393], [3.729, 0.395, 7.44], [1.188, 6.043, 6.066], [9.689, 3.949, 5.835], [8.958, 6.248, 12.791], [0.87, 0.424, 12.341], [1.379, 8.219, 16.543], [8.718, 1.491, 9.302], [1.627, 7.823, 10.547], [1.405, 3.875, 10.499], [6.398, 7.084, 8.818], [6.209, 4.412, 12.735], [6.587, 2.229, 14.959], [5.734, 0.923, 15.349], [0.114, 4.684, 9.963], [9.479, 0.503, 10.418], [4.509, 6.28, 12.209], [1.441, 0.669, 16.692], [3.985, 4.706, 6.188], [3.809, 2.252, 11.139], [0.369, 1.093, 15.492], [5.349, 4.508, 5.262], [6.988, 3.467, 7.095], [8.478, 2.822, 10.171], [8.005, 8.788, 15.576], [10.188, 5.199, 8.5], [9.614, 4.097, 7.462], [6.307, 5.076, 16.428], [8.946, 6.193, 8.785], [3.477, 3.138, 6.426], [2.057, 8.973, 13.66], [4.702, 2.614, 8.508], [5.55, 5.276, 11.512], [9.656, 5.488, 14.164], [4.031, 3.186, 9.86], [4.295, 1.884, 7.123], [6.836, 8.754, 14.475], [2.595, 9.152, 6.078], [4.532, 5.652, 7.438], [8.241, 4.316, 5.129], [0.747, 9.041, 7.996], [2.551, 3.773, 9.381], [0.638, 9.626, 13.317], [8.401, 7.834, 10.678], [10.107, 8.587, 12.62], [8.18, 1.117, 6.091], [0.695, 7.567, 5.719], [9.844, 1.242, 8.1], [0.072, 10.287, 5.897], [0.232, 5.026, 5.248], [1.608, 10.411, 9.916], [2.716, 5.594, 5.662], [6.854, 4.629, 5.944], [5.634, 1.477, 6.311], [7.288, 1.22, 8.502], [4.926, 4.467, 10.283], [9.772, 1.103, 6.449], [8.72, 7.823, 12.276], [5.046, 8.304, 6.89], [3.22, 8.6, 8.62], [7.058, 5.694, 10.8], [7.713, 6.738, 9.692], [6.85, 6.189, 6.454], [1.754, 8.867, 9.326], [0.929, 5.877, 7.677], [10.278, 2.436, 5.651], [0.548, 0.745, 10.77], [7.044, 1.832, 7.006], [1.591, 6.323, 18.146], [3.032, 3.002, 21.858], [5.343, 1.281, 18.361], [1.783, 6.494, 23.444], [5.886, 4.748, 23.868], [7.279, 7.936, 18.779], [3.008, 9.953, 19.771], [0.637, 4.745, 23.871], [1.784, 2.996, 23.444], [6.911, 4.962, 19.419], [8.281, 2.996, 21.858], [9.396, 1.418, 20.063], [10.475, 10.295, 14.629], [9.695, 8.244, 22.34], [7.033, 2.997, 23.445], [3.204, 6.76, 14.606], [2.739, 2.928, 19.769], [0.639, 8.245, 23.865], [4.446, 8.248, 22.34], [5.56, 9.998, 22.055], [3.54, 4.929, 16.571], [2.623, 3.141, 16.156], [1.888, 4.507, 11.904], [0.638, 1.247, 23.867], [8.28, 6.499, 21.858], [6.555, 2.951, 17.986], [0.978, 4.48, 16.348], [5.175, 4.681, 18.092], [3.08, 4.75, 23.816], [0.319, 4.71, 18.504], [0.309, 6.493, 22.055], [9.242, 3.243, 18.159], [4.151, 8.282, 20.302], [1.741, 8.386, 19.569], [8.212, 6.48, 19.787], [9.53, 8.122, 20.213], [0.311, 2.997, 22.054], [3.03, 9.996, 21.857], [5.885, 10.091, 14.384], [9.696, 4.744, 22.341], [4.181, 4.583, 20.084], [6.845, 1.159, 19.687], [0.036, 1.369, 18.359], [1.628, 1.009, 19.669], [8.33, 1.25, 23.816], [1.782, 9.995, 23.442], [0.273, 8.106, 18.298], [4.174, 1.276, 20.194], [5.971, 7.439, 14.943], [9.696, 1.247, 22.34], [5.888, 1.246, 23.87], [7.032, 6.497, 23.443], [7.899, 3.036, 19.656], [3.08, 8.247, 23.815], [3.074, 6.543, 19.689], [3.08, 1.248, 23.81], [1.378, 2.952, 18.177], [8.327, 4.748, 23.813], [4.446, 4.748, 22.341], [9.434, 4.746, 20.194], [8.331, 8.247, 23.816], [8.28, 9.998, 21.859], [1.885, 6.265, 15.968], [5.56, 2.997, 22.056], [3.031, 6.497, 21.858], [5.889, 8.249, 23.867], [9.481, 6.443, 18.104], [0.307, 9.996, 22.054], [1.666, 4.678, 20.0], [4.448, 1.247, 22.339], [7.034, 9.997, 23.445], [5.559, 6.499, 22.053], [9.879, 9.92, 18.201], [0.647, 6.146, 14.225], [8.132, 9.862, 19.609], [7.444, 7.055, 16.657], [4.933, 5.43, 14.582], [8.239, 4.04, 11.887], [7.449, 8.496, 12.98], [3.943, 2.833, 17.99], [3.429, 3.684, 14.386], [3.859, 10.211, 17.982], [8.776, 5.638, 15.507], [4.079, 1.165, 15.435], [8.03, 3.385, 16.063], [4.495, 6.525, 18.357], [2.962, 9.722, 15.945], [2.301, 6.872, 12.498], [9.635, 1.693, 16.311], [9.375, 3.927, 13.754], [1.298, 2.162, 14.696], [2.536, 2.505, 12.85]]}, "structure_after_r2SCAN": {"cell_angstrom": [10.5, 10.5, 29.0], "elements": "Si O Si O Si O Si Si O O O Si O Si O O O Si O O O O Si O Si O O O O Si O O O O O O Si Si Si Si Si O O O O O Si O O O O O O O O O Si O O O Si Si O O O Si O Si O O Si Si O O Hf Hf O O Hf O Hf O O O O Hf Hf O Hf O Hf O O Hf O O O O O Hf O Hf O O O O Hf O O O O Hf O O Hf O O Hf Hf O O Hf O Hf Hf O Hf O O O Hf O O O Hf O O O O O O Hf Hf O O O Gd Gd Gd Ho O O O O O O Gd O Ho Ho O O O Ho", "tags": "01010000111111011111110110011001001011101000011110000010000101001101001012122112212112211222111221112121111122121111221112221212122122122212122211111111111111111111", "positions_angstrom": [[3.743, 9.258, 7.227], [6.356, 0.237, 16.725], [0.996, 9.025, 6.386], [0.908, 2.35, 10.8], [5.669, 6.847, 7.393], [3.729, 0.395, 7.44], [1.188, 6.043, 6.066], [9.689, 3.949, 5.835], [9.05, 6.223, 12.709], [0.93, 0.404, 12.284], [1.503, 7.981, 16.479], [8.72, 1.477, 9.288], [1.665, 7.795, 10.544], [1.413, 3.885, 10.464], [6.398, 7.084, 8.818], [6.286, 4.34, 12.661], [6.656, 2.007, 14.799], [5.771, 0.747, 15.275], [0.108, 4.691, 9.965], [9.474, 0.495, 10.414], [4.555, 6.225, 12.174], [1.513, 0.332, 16.585], [3.985, 4.706, 6.188], [3.785, 2.251, 11.113], [0.455, 0.845, 15.418], [5.349, 4.508, 5.262], [6.988, 3.467, 7.095], [8.52, 2.835, 10.102], [8.014, 8.678, 15.537], [10.188, 5.199, 8.5], [9.614, 4.097, 7.462], [6.404, 4.853, 16.359], [8.946, 6.193, 8.785], [3.477, 3.138, 6.426], [2.128, 8.892, 13.568], [4.702, 2.614, 8.508], [5.604, 5.238, 11.47], [9.791, 5.368, 14.003], [4.034, 3.194, 9.847], [4.295, 1.884, 7.123], [6.86, 8.608, 14.42], [2.595, 9.152, 6.078], [4.532, 5.652, 7.438], [8.241, 4.316, 5.129], [0.747, 9.041, 7.996], [2.57, 3.817, 9.355], [0.713, 9.549, 13.192], [8.41, 7.86, 10.627], [10.195, 8.537, 12.46], [8.18, 1.117, 6.091], [0.695, 7.567, 5.719], [9.844, 1.242, 8.1], [0.072, 10.287, 5.897], [0.232, 5.026, 5.248], [1.611, 10.396, 9.881], [2.716, 5.594, 5.662], [6.854, 4.629, 5.944], [5.634, 1.477, 6.311], [7.288, 1.22, 8.502], [4.982, 4.44, 10.241], [9.772, 1.103, 6.449], [8.783, 7.798, 12.207], [5.046, 8.304, 6.89], [3.22, 8.6, 8.62], [7.09, 5.711, 10.786], [7.72, 6.754, 9.671], [6.85, 6.189, 6.454], [1.76, 8.845, 9.325], [0.929, 5.877, 7.677], [10.278, 2.436, 5.651], [0.554, 0.741, 10.723], [7.044, 1.832, 7.006], [1.668, 6.061, 18.049], [3.109, 2.694, 21.706], [5.405, 1.034, 18.236], [1.86, 6.186, 23.292], [5.963, 4.44, 23.716], [7.353, 7.612, 18.687], [3.117, 9.661, 19.632], [0.714, 4.437, 23.719], [1.861, 2.688, 23.292], [6.999, 4.666, 19.334], [8.358, 2.688, 21.706], [9.479, 1.139, 19.928], [10.478, 10.123, 14.504], [9.772, 7.936, 22.188], [7.11, 2.689, 23.293], [3.309, 6.667, 14.596], [2.804, 2.628, 19.632], [0.716, 7.937, 23.713], [4.523, 7.94, 22.188], [5.637, 9.69, 21.903], [3.644, 4.672, 16.482], [2.758, 2.879, 16.058], [1.912, 4.493, 11.873], [0.715, 0.939, 23.715], [8.357, 6.191, 21.706], [6.616, 2.708, 17.878], [1.076, 4.256, 16.247], [5.256, 4.428, 18.01], [3.156, 4.442, 23.664], [0.41, 4.418, 18.346], [0.386, 6.185, 21.903], [9.309, 2.99, 18.053], [4.232, 7.988, 20.164], [1.833, 8.118, 19.453], [8.318, 6.164, 19.656], [9.625, 7.805, 20.073], [0.388, 2.689, 21.902], [3.107, 9.688, 21.705], [5.789, 9.868, 14.356], [9.773, 4.436, 22.189], [4.264, 4.302, 19.963], [6.904, 0.912, 19.558], [0.121, 1.075, 18.244], [1.727, 0.708, 19.512], [8.407, 0.942, 23.664], [1.859, 9.687, 23.29], [0.359, 7.824, 18.211], [4.252, 0.973, 20.056], [6.079, 7.23, 14.824], [9.773, 0.939, 22.188], [5.965, 0.938, 23.718], [7.109, 6.189, 23.291], [7.976, 2.753, 19.539], [3.157, 7.939, 23.663], [3.144, 6.271, 19.565], [3.157, 0.94, 23.658], [1.455, 2.651, 18.024], [8.404, 4.44, 23.661], [4.523, 4.44, 22.189], [9.536, 4.46, 20.067], [8.408, 7.939, 23.664], [8.357, 9.69, 21.707], [1.99, 6.041, 15.895], [5.636, 2.689, 21.904], [3.108, 6.189, 21.706], [5.966, 7.941, 23.715], [9.578, 6.153, 17.965], [0.384, 9.688, 21.902], [1.755, 4.365, 19.839], [4.525, 0.939, 22.187], [7.111, 9.689, 23.293], [5.636, 6.191, 21.901], [9.991, 9.626, 18.099], [0.767, 6.044, 14.152], [8.174, 9.571, 19.448], [7.578, 6.829, 16.541], [5.021, 5.234, 14.513], [8.304, 4.038, 11.773], [7.532, 8.469, 12.941], [4.021, 2.585, 17.903], [3.445, 3.524, 14.267], [3.975, 9.913, 17.847], [8.871, 5.396, 15.33], [4.138, 1.059, 15.506], [8.072, 3.157, 16.0], [4.561, 6.259, 18.25], [3.058, 9.454, 15.824], [2.408, 6.815, 12.459], [9.736, 1.451, 16.247], [9.622, 3.846, 13.446], [1.408, 1.922, 14.666], [2.447, 2.463, 12.758]]}, "notes_on_the_results": {"known_limit": "Where our DFT code holds a lanthanide's 4f shell in the core, it uses pslibrary's PAW files with an added f projector. That projector was set by agreement with VASP, so a repeat in VASP isn't wholly independent. "}, "run_times": ["melt and quench of 2 cells with the learned potential PET-MAD, 64 runs (164 atoms): 2,110 to 5,670 s each on 4 vCPUs (AMD EPYC, Intel Xeon).", "r²SCAN relaxation in VASP, 128 runs (164 atoms): 1,532 to 10,243 s each on 16 vCPUs (AMD EPYC, Intel Xeon).", "HSE06 single point in VASP, 4 runs (164 atoms): 1,679 to 2,540 s each on 16 vCPUs (AMD EPYC, Intel Xeon)."]}